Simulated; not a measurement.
{"formula": "CsMn3O6", "space_group": "C2/m", "property": "magnetic ground state among collinear orders", "method": {"name": "r²SCAN+U (U = 1.7 eV on Mn)", "program": "dft", "known_error": "On oxides and halides with a U in our tests, it told rightly whether a magnet has a net moment or is an antiferromagnet in 158 of 184, missed measured ordered moments by 0.3 μB on average, and gave an order to 10 of 11 that really have none. Its competing phases and elements may have used any of our builds. Put on one zero, their energies agreed within 0.13 meV per atom in nine of ten, but about one magnetic run in fifty ended in another state."}, "notes": ["The moments are spins alone, and a site's is that within a sphere whose radius is about 0.4 of its atom's shortest bond.", "A label such as Mn1 counts that element's sites, in the structure's order.", "In our tests on oxides, the gap in r²SCAN with a U missed measured ones by 0.5 eV on average, and was about as often too wide as too narrow."], "caution": "Some of these results are doubtful; see the notes after them.", "values": {"magnetic_order": "antiferromagnetic", "kind_of_order_is_decided_in_this_method": true, "net_moment_μB_per_formula_unit": 0.0, "site_moments_μB": {"Mn1": [3.32, -3.32], "Mn2": [2.6, -2.6]}, "list_of_orders": [{"order": "the ground state's order (spins opposed in all of the Mn2–Mn2 pairs at 2.87 Å, all of the Mn1–Mn2 pairs at 2.90 Å, none at 2.93 Å and all of the Mn1–Mn1 pairs at 7.27 Å)", "energy_meV_per_magnetic_atom": -13.0}, {"order": "spins opposed in all of the Mn2–Mn2 pairs at 2.87 Å, all of the Mn1–Mn2 pairs at 2.90 Å, none at 2.93 Å and none of the Mn1–Mn1 pairs at 7.27 Å", "energy_meV_per_magnetic_atom": -12.9}, {"order": "spins opposed in half of the Mn2–Mn2 pairs at 2.87 Å, half of the Mn1–Mn2 pairs at 2.90 Å, none at 2.93 Å and all of the Mn1–Mn1 pairs at 7.27 Å", "energy_meV_per_magnetic_atom": -1.9}, {"order": "parallel spins", "energy_meV_per_magnetic_atom": 0}]}, "structure": {"cell": {"a": 4.96, "b": 8.817, "c": 7.288, "beta": 103.25}, "sites": [["Cs", "2a", 0, 0, 0], ["Mn", "2d", 0, 0.5, 0.5], ["Mn", "4h", 0, 0.1687, 0.5], ["O", "4i", 0.2102, 0, 0.6339], ["O", "8j", 0.2238, 0.3221, 0.6415]], "relaxed_in": "r²SCAN+U (U = 1.7 eV on Mn)", "starting_structure": "a calculated one, made by putting other elements into a structure from the Materials Project or the Crystallography Open Database and relaxing it with the learned potential PET-OMat"}, "ground_state": {"method": "r²SCAN+U", "program": "dft", "energy_above_hull_meV_per_atom": 0}, "notes_on_the_results": {"notes": ["By their coarse meshes of k-points, the list's energies can be several meV off.", "Spins are opposed in all of the Mn2–Mn2 pairs at 2.86 Å and in all of the Mn1–Mn2 pairs at 2.89 Å.", "This is the lowest state found from 14 collinear starts. The list's distances and energies, per Mn, are from rougher runs with fewer k-points, on the structure relaxed from parallel spins. With the two compared states relaxed and with the full k-points, this state lies 15.5 meV per Mn below parallel spins. The list leaves out further states, from −1.8 up.", "The electrons with a U may settle in several states, and this is the lowest that a search found in this cell."]}}